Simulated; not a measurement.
{"formula": "Ru2VSi", "space_group": "Fm-3m", "property": "relaxed structure and ground state", "method": {"name": "r²SCAN+D4", "program": "dft", "in_general": "The crystal is relaxed with density functional theory in a plane-wave PAW code, using r²SCAN+D4, with spin. That is r²SCAN, a meta-GGA functional, with the D4 correction for dispersion forces. DFT starts from a learned potential's guess (PET-MAD or PET-OMat) where that lies near the starting structure, and from the starting structure too where the guess goes far. A few collinear magnetic orders are tried wherever a moment survives, and the relaxation keeps the starting symmetry unless such an order lowers it. All this is at 0 K, for perfectly ordered crystals, without zero-point energy, spin–orbit coupling or a Hubbard U. D4 adds an attraction between pairs of atoms, whose strength goes by their elements, their numbers of neighbours and their estimated charges, and a term for triples. For many elements the pairs' strength can change abruptly with the number of neighbours, which put steps of up to 40 meV per atom in the energies of their measured crystals as we scaled the cells. Such steps turned up with Be, Na, Mg, K, Ca, Cr, Mn, Fe, Co, Ni, Rb, Sr, Tc, Ru, Pd, In, Sn, Cs, Ba, Eu, Re, Os, Tl and Pb, though seldom with some of them. Smaller ones, of up to about 7 meV per atom, also turned up with some of the other elements, most often Mo and W.", "caveats": ["In our tests, without D4, r²SCAN made most magnetic metals' net moments too large, a few by over half. A weak moment can be several times too large, and even a large one may not be real."]}, "notes": ["In our tests, without D4, r²SCAN made most magnetic metals' net moments too large, a few by over half. A weak moment can be several times too large, and even a large one may not be real.", "The dispersion term of r²SCAN+D4 can change abruptly with an atom's number of neighbours. As we scaled measured crystals' cells, this put steps of up to 19 meV per atom in the energies of some with Ru. We didn't check this crystal or its elements' references for such a step. One could make its cell and energy wrong."], "structure": {"cell": {"a": 5.884}, "sites": [["Ru", "8c", 0.25, 0.25, 0.25], ["V", "4a", 0, 0, 0], ["Si", "4b", 0.5, 0.5, 0.5]], "relaxed_in": "r²SCAN+D4", "starting_structure": "a calculated one from the Materials Project", "before_relaxation": {"space_group": "Fm-3m", "cell": {"a": 5.907}, "sites": [["Ru", "8c", 0.25, 0.25, 0.25], ["V", "4a", 0, 0, 0], ["Si", "4b", 0.5, 0.5, 0.5]]}}, "values": {"volume_Å3_per_atom": 12.73, "density_g_per_cm3": 9.17, "formation_energy_eV_per_atom": -0.664, "band_gap_eV": 0.0, "magnetic_order": "antiferromagnetic", "net_spin_moment_μB_per_formula_unit": 0.0, "largest_atomic_spin_moment_μB": 0.93}, "notes_on_the_results": {"notes": ["Relaxed Ru₂VSi: space group Fm-3m, 4 atoms in the primitive cell, 12.73 Å³ per atom, 9.17 g/cm³", "Neighbours: Ru has 4 V at 2.55 Å, 4 Si at 2.55 Å and 6 Ru at 2.94 Å. V has 8 Ru at 2.55 Å and 6 Si at 2.94 Å. Si has 8 Ru at 2.55 Å and 6 V at 2.94 Å.", "Formation energy: −0.664 eV per atom, from hcp Ru (space group P6_3/mmc), bcc V (space group Im-3m) and Si (space group Fd-3m).", "Magnetism: undecided, since the lowest states are too close to rank with confidence. One has a net moment of 1.0 μB per formula unit, and the results here are for another, which is antiferromagnetic, with no net moment. Spins are opposed in 2/3 of the V–V pairs at 4.16 Å and in none at 5.88 Å. The spins form alternating (100) layers, 2.9 Å apart. The moments within atomic spheres, whose radii are about 0.4 of each atom's shortest bond and so grow with it, are V ±0.93 μB.", "This is the lowest state found from five collinear starts. On the structure relaxed from parallel spins, rougher runs with fewer k-points give the states these energies in meV per V, by the share of V–V pairs that are opposed: this order (2/3 at 4.16 Å and none at 5.89 Å), −2.7; parallel, 0; 2/3 at 4.16 Å and 1/3 at 5.89 Å, +11.3; half at 4.16 Å and all at 5.89 Å, +22. With each relaxed and with the full k-points, this state lies 3.6 meV per V below parallel spins. The list leaves out the state without moments, which lies at +173.", "Band gap (r²SCAN+D4): none, so it is a metal. The density of states at the Fermi level, averaged over about 0.1 eV, is 0.51 per eV per atom."]}, "run_times": {"this_calculation": ["The learned potential PET-OMat, first guess at the structure, which DFT may not use (4 atoms): 7 s on 4 vCPUs (Intel Xeon).", "r²SCAN+D4 single point, 8 runs: from 5 s (4 atoms, 9×9×9 k-mesh, light settings) to 27 s (16 atoms, 216 k-points, spin-polarised, light settings) on 4 vCPUs, summing to 1.7 min.", "r²SCAN+D4 single point (8 atoms, 2,048 k-points, spin-polarised): 11 s on 16 vCPUs (AMD EPYC).", "r²SCAN+D4 relaxation (4 atoms, 9×9×9 k-mesh, spin-polarised, 5 steps): 11 s on 4 vCPUs (AMD EPYC).", "r²SCAN+D4 relaxation, 2 runs (spin-polarised): 8 s (4 atoms, 16×16×16 k-mesh, 2 steps) and 14 s (8 atoms, 2,048 k-points, 4 steps) on 16 vCPUs (AMD EPYC).", "r²SCAN+D4 single point with band energies (8 atoms, 2,048 k-points, bands at 207 k-points, spin-polarised): 15 s on 16 vCPUs (AMD EPYC).", "Together these used 21 vCPU-minutes."]}}